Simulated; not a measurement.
{"formula": "CaPb3S4", "space_group": "Cmmm", "property": "Bader charges", "method": {"name": "r²SCAN+rVV10, with Bader's analysis of the density", "program": "our DFT code", "known_error": "In our tests on over 100 crystals, our DFT code's and VASP's mean charges of an element differed by 0.01 e in the median, and by about 0.3 e at most, in perchlorates, where our DFT code's match a calculation with all the electrons."}, "notes": ["Sites are numbered by element in the order of the structure's list, and are given only where an element's atoms differ by 0.05 e or more.", "A Bader charge is not an oxidation state: in a salt it's usually smaller, and in an alloy it also counts how the atoms share the space.", "Our own script averages the atoms' charges, and gives any maximum of the density on a bond between two like atoms of a non-metal or metalloid to those atoms.", "The values leave out spin–orbit coupling.", "The remaining notes are on the crystal's structure and ground state.", "The ground state's two gaps alone don't show whether spin–orbit coupling has inverted the bands.", "Without spin–orbit coupling, the gap in r²SCAN+rVV10 of a compound of Pb, Bi or Po can be far wider than the real one, as it is in PbTe and Bi₂Te₃.", "With spin–orbit coupling a gap in r²SCAN+rVV10 is usually too narrow, unless the bands are inverted, so it needn't be nearer the real one than the gap without."], "structure": {"cell": {"a": 8.346, "b": 11.77, "c": 4.151}, "sites": [["Ca", "2a", 0, 0, 0], ["Pb", "2b", 0.5, 0, 0], ["Pb", "4f", 0.25, 0.25, 0.5], ["S", "4h", 0.2391, 0, 0.5], ["S", "4i", 0, 0.2441, 0]], "relaxed_in": "r²SCAN+rVV10", "starting_structure": "a calculated one from the Alexandria database"}, "values": {"mean_charges_e": {"Ca": 1.52, "Pb": 1.06, "S": -1.17}, "charges_of_unlike_sites_e": {"S1": -1.21, "S2": -1.13}, "mean_basin_volumes_Å3": {"Ca": 13.8, "Pb": 24.1, "S": 29.4}}, "ground_state": {"method": "r²SCAN+rVV10", "program": "our DFT code", "energy_above_hull_meV_per_atom": 15, "magnetic_order": "none"}, "run_times": {"this_property": ["Our DFT code, r²SCAN+rVV10 single point with Bader charges (8 atoms, 225 k-points): 18 s on 4 vCPUs (Intel Xeon)."]}}